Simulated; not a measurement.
{"formula": "MnNi", "space_group": "Pm-3m", "property": "core-level shift in X-ray photoemission", "of": {"line": "Mn 2p", "reference": "ferromagnetic MnP, in space group 62"}, "method": {"name": "r²SCAN without spin–orbit coupling, with a core electron lifted to the Fermi level on one atom in a supercell of 32 atoms, and the valence electrons relaxed (ΔSCF). Our own script subtracts the reference crystal's result", "program": "VASP 6.6.1", "known_error": "Our only tests on magnets were ten lines of Fe, Co, Ni, NiO, Co₃Sn₂S₂, CuBi₂O₄ and VN (to which r²SCAN gives moments), of which divalent Cu's lay 1.5 eV below the measured one, and the others from 0.7 below to 0.4 above, while in ionic oxides without moments most lines were about 1 eV too high."}, "notes": ["A positive shift is a higher binding energy than the reference's. The initial-state part is from the level's depth in the ground state, and the screening part is positive where the hole is screened less well than in the reference. Satellites, vibrations and surfaces are left out.", "The level's depth is from the crystal's own cell, and the screening part from two runs of the supercell with the same settings, with the hole and without. There the hole's atom is a species of its own, and the others may have softer PAW files.", "The reference was calculated at its measured structure.", "The remaining notes are on the crystal's structure and ground state.", "r²SCAN can give a metal moments that are too large, or that the real one lacks, and can choose the wrong order.", "r²SCAN's large moments on Mn made several metals' volumes over 5% too large in our tests."], "structure": {"cell": {"a": 2.921}, "sites": [["Mn", "1a", 0, 0, 0], ["Ni", "1b", 0.5, 0.5, 0.5]], "relaxed_in": "r²SCAN", "starting_structure": "a calculated one from the Materials Project"}, "values": {"binding_energy_from_the_fermi_level_eV": 639.13, "binding_energy_shift_eV": 0.43, "initial_state_part_eV": -0.54, "screening_part_eV": 0.97, "counted_from": "the Fermi level", "reference_counted_from": "the Fermi level"}, "ground_state": {"method": "r²SCAN", "program": "our DFT code", "energy_above_hull_meV_per_atom": 0, "magnetic_order": "ferromagnetic"}, "notes_on_the_results": {"notes": ["The spins were started in the crystal's ferromagnetic order. The calculated moment on Mn, if it is real, would split the line into a multiplet. That is left out, since the level is averaged over both spins, so a spectrum's tallest peak may lie elsewhere. The hole changes its atom's valence moment from 3.8 to 3.2 μB. A real line then has satellites, and this is the energy of its best screened part.", "In the reference, the hole changes its atom's moment from 1.9 to 0.3 μB, which is part of the screening there."]}, "run_times": {"this_property": ["VASP, r²SCAN ground state with its core levels, 2 runs (spin-polarised): 58 s (2 atoms, 8,788 k-points) and 4.5 min (8 atoms, 896 k-points) on 16 vCPUs.", "VASP, r²SCAN ΔSCF core-level binding energy from a ground state and a core-hole run, 2 runs (32 atoms, 4×4×4 k-mesh, spin-polarised): 39 to 54 min each on 16 vCPUs.", "Together these used 26 vCPU-hours.", "Its runs, timed or not, include those on its reference."]}}